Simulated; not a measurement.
{"formula": "VO(PO4)", "space_group": "Cc", "property": "electric field gradients and quadrupole couplings", "method": {"name": "r²SCAN", "program": "dft", "known_error": "In our tests on 74 crystals, 83 quadrupole couplings of various elements lay typically 10% from the measured ones, and within 25% four times in five, though small ones can be far off."}, "notes": ["The gradients are for atoms at rest. Vzz is the tensor's principal value of largest size. A coupling is the size of eQVzz/h, for the isotope's tabulated quadrupole moment Q (Stone, IAEA, INDC(NDS)-0833, 2021). A site's number counts its element's sites in the structure's order.", "The remaining notes are on the crystal's structure and ground state.", "A crystal with this formula and space group has been made, but this one began from another, predicted structure, and needn't have the same arrangement of atoms.", "In our tests on thirteen oxides of pentavalent V, the gap in r²SCAN was from 13% narrower than the measured one to 30% wider, and more often wider."], "caution": "Some of these results are doubtful; see the notes after them.", "structure": {"cell": {"a": 7.241, "b": 6.946, "c": 7.253, "beta": 116.18}, "sites": [["V", "4a", 0, 0.2307, 0], ["P", "4a", 0.2083, 0.3754, 0.7094], ["O", "4a", 0.0482, 0.4935, 0.0433], ["O", "4a", 0.0989, 0.2445, 0.7982], ["O", "4a", 0.1932, 0.1547, 0.1931], ["O", "4a", 0.3059, 0.2462, 0.6057], ["O", "4a", 0.3739, 0.5044, 0.3789]], "relaxed_in": "r²SCAN", "starting_structure": "a calculated one from the Materials Project"}, "values": {"sites": {"V": {"Vzz_1e21_V_per_m2": 1.84, "asymmetry": 0.85, "Vzz_axis": "at 45° to its shortest bond (to O)", "isotope": "51V", "quadrupole_coupling_size_MHz": 2.31, "highest_NQR_line_MHz": 0.457}, "P": {"Vzz_1e21_V_per_m2": -1.24, "asymmetry": 0.87}, "O1": {"Vzz_1e21_V_per_m2": 9.61, "asymmetry": 0.01, "isotope": "17O", "quadrupole_coupling_size_MHz": 5.95, "highest_NQR_line_MHz": 1.79}, "O2": {"Vzz_1e21_V_per_m2": 10.4, "asymmetry": 0.21, "isotope": "17O", "quadrupole_coupling_size_MHz": 6.42, "highest_NQR_line_MHz": 1.91}, "O3": {"Vzz_1e21_V_per_m2": -0.99, "asymmetry": 0.76, "isotope": "17O", "quadrupole_coupling_size_MHz": 0.614, "highest_NQR_line_MHz": 0.169}, "O4": {"Vzz_1e21_V_per_m2": 10.1, "asymmetry": 0.27, "isotope": "17O", "quadrupole_coupling_size_MHz": 6.25, "highest_NQR_line_MHz": 1.85}, "O5": {"Vzz_1e21_V_per_m2": 9.98, "asymmetry": 0.03, "isotope": "17O", "quadrupole_coupling_size_MHz": 6.18, "highest_NQR_line_MHz": 1.85}}}, "ground_state": {"method": "r²SCAN", "program": "dft", "energy_above_hull_meV_per_atom": 0, "magnetic_order": "none"}, "notes_on_the_results": {"notes": ["By Löwdin's projections, V's d orbitals hold 3.15 electrons, and dxy + dx²−y² − (dxz + dyz)/2 − dz² is −0.04, with z along the axis of Vzz. These counts move charge from anions to cations, so they compare only between sites with like neighbours, and to about 0.03 electron. A positive imbalance makes Vzz more positive, but uneven p orbitals, which aren't counted, often outweigh it.", "Where the asymmetry is near 1, Vzz's sign and axis say little.", "The remaining notes are on the crystal's structure and ground state.", "The crystal's relaxation moved far from the starting structure."]}, "run_times": {"this_property": ["r²SCAN single point with electric field gradients (14 atoms, 243 k-points): 39 s on 4 vCPUs (Intel Xeon).", "r²SCAN single point (14 atoms, 243 k-points): 39 s on 4 vCPUs (Intel Xeon).", "Together these used 5.2 vCPU-minutes."]}}